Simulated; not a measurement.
{"formula": "CuInZrTe3", "space_group": "P2_1/m", "property": "relaxed structure and formation energy", "method": {"name": "r²SCAN+rVV10", "program": "dft"}, "notes": ["A learned potential took the relaxation's first steps, and DFT finished it. No distortion of lower symmetry was looked for, except any that an order of spins or orbitals brings, so the crystal may be unstable against one.", "The values with spin–orbit coupling rest on a further run, with no atom moved. All the others leave it out. The states at the Fermi level that it has with the coupling are averaged over about 0.1 eV.", "The hull is built from a list of measured and predicted phases of these elements, in the same method. Most of those were relaxed by a learned potential and then loosely by DFT, which in a few left the potential's cell as it was.", "In our tests the cohesive energies of 22 transition metals missed by 0.4 eV per atom on average, and a compound carries its elements' errors in proportion.", "A label such as Te1 counts that element's sites, in the structure's order.", "Our list of phases has no other structure of this formula, so none was compared.", "r²SCAN+rVV10 puts Cu's and Ag's filled d levels too high, so such a compound's gap is typically 0.6 to 1.1 eV too narrow, and can close."], "caution": "Some of these results are doubtful; see the notes after them.", "values": {"formation_energy_eV_per_atom": -0.607, "energy_above_hull_meV_per_atom": 67, "cohesive_energy_eV_per_atom": 3.99, "band_gap_eV": 0.06, "gap_is_direct": false, "least_direct_gap_eV": 0.26, "density_g_per_cm3": 6.4, "volume_Å3_per_atom": 28.22, "magnetic_order": "none", "formation_energy_with_spin_orbit_eV_per_atom": -0.599, "band_gap_with_spin_orbit_eV": 0.0, "states_at_fermi_level_with_spin_orbit_per_eV_per_atom": 0.03, "dimensions_of_bonding": 3, "is_polar": false, "nearest_neighbours_Å": {"Cu–Te": 2.61, "Zr–Te": 2.81, "In–Te": 3.27}, "neighbours": {"Cu": "4 Te (1 at 2.61, 2 at 2.64 and 1 at 2.67 Å), 2 Cu at 2.94 Å and 2 Zr at 3.14 Å [CuTe₄ tetrahedron, angles 99 to 116°]", "In": "7 Te at 3.27 to 3.75 Å [1 more Te at 4.46 Å]", "Zr": "6 Te at 2.81 to 2.99 Å and 2 Cu at 3.14 Å [ZrTe₆ octahedron, angles 79 to 103°]", "Te1": "1 Cu at 2.61 Å, 2 Zr at 2.88 Å and 2 In at 3.41 Å", "Te2": "3 Zr (2 at 2.96 and 1 at 2.99 Å) and 2 In at 3.27 Å", "Te3": "3 Cu (2 at 2.64 and 1 at 2.67 Å), 1 Zr at 2.81 Å and 3 In (2 at 3.43 and 1 at 3.75 Å)"}, "lowest_mixture_of_other_formulas": [{"formula": "ZrTe2", "space_group": "P-3m1", "share_of_atoms": 0.5, "formation_energy_eV_per_atom": -1.057, "structure_is_from": "the Materials Project"}, {"formula": "InTe", "space_group": "R3m", "share_of_atoms": 0.333, "formation_energy_eV_per_atom": -0.439, "structure_is_by_analogy": true}, {"formula": "Cu", "share_of_atoms": 0.167}], "energy_above_that_mixture_meV_per_atom": 67}, "structure": {"cell": {"a": 8.471, "b": 4.063, "c": 10.505, "beta": 110.49}, "sites": [["Cu", "2e", 0.0816, 0.25, 0.1032], ["In", "2e", 0.282, 0.25, 0.7973], ["Zr", "2e", 0.7093, 0.25, 0.6736], ["Te", "2e", 0.058, 0.25, 0.3442], ["Te", "2e", 0.5582, 0.25, 0.3698], ["Te", "2e", 0.7541, 0.25, 0.9518]], "relaxed_in": "r²SCAN+rVV10", "before_relaxation": {"source": "a calculated one from the Alexandria database", "space_group": "P2_1/m", "cell": {"a": 8.572, "b": 4.094, "c": 10.814, "beta": 111.49}, "sites": [["Cu", "2e", 0.0843, 0.25, 0.1032], ["In", "2e", 0.2935, 0.25, 0.7955], ["Zr", "2e", 0.7112, 0.25, 0.6785], ["Te", "2e", 0.0578, 0.25, 0.3377], ["Te", "2e", 0.5589, 0.25, 0.3768], ["Te", "2e", 0.7524, 0.25, 0.9503]]}}, "notes_on_the_results": {"notes": ["With a gap as narrow as this crystal's, r²SCAN+rVV10 can put the wrong valley lowest, as it does in Ge.", "Through its 4 Te, Cu shares edges with 2 Cu, 3 In and 2 Zr, and corners with 2 Cu (Cu–Te–Cu 101°), 5 In and 1 Zr. Through its 7 Te, In shares faces with 2 In and 1 Zr, edges with 3 Cu, 2 In and 1 Zr, and corners with 5 Cu and 8 Zr. Through its 6 Te, Zr shares a face with 1 In, edges with 2 Cu, 1 In and 4 Zr, and corners with 1 Cu and 8 In.", "The formation energy is relative to fcc Cu, fcc In, ω-Zr (lower in r²SCAN+rVV10 than its usual form) and trigonal Te.", "No moments survive from a start with parallel spins.", "The band gap is indirect, from a point near k = (0.35, 0.04, −0.37) to a point near k = (0.17, 0, 0.12). The least direct gap lies at a point near k = (0.28, 0, −0.32). Here k is in the reciprocal axes of the conventional cell.", "With spin–orbit coupling any gap is at most 0.02 eV."], "on_the_method": {"known_error": "On compounds with a large volume per atom in our tests, it missed measured formation enthalpies by 0.06 eV per atom and volumes by 1.7% on average. Its competing phases and elements may have used any of our builds. Put on one zero, their energies agreed within 0.13 meV per atom in nine of ten, but about one magnetic run in fifty ended in another state."}}, "run_times": {"relaxation_and_ground_state": ["The learned potential PET-MAD, first guess at the structure, which DFT may not use (12 atoms): 9 s on 4 vCPUs (AMD EPYC).", "r²SCAN+rVV10 single point, 4 runs (12 atoms): from 10 s (36 k-points, light settings) to 19 s (30 k-points, spin-polarised) on 4 vCPUs (AMD EPYC), summing to 58 s.", "r²SCAN+rVV10 single point (12 atoms, 144 k-points): 6 s on 16 vCPUs (AMD EPYC).", "r²SCAN+rVV10 relaxation, 2 runs (12 atoms): 14 s (120 k-points, 2 steps) and 21 s (60 k-points, 10 steps) on 16 vCPUs (AMD EPYC).", "r²SCAN+rVV10 single point with band energies, 3 runs (12 atoms, 70 k-points): from 7 s (bands at 44 k-points) to 19 s (bands at 134 k-points) on 16 vCPUs (AMD EPYC), summing to 35 s.", "r²SCAN+rVV10+SOC single point with band energies (12 atoms, 36 k-points, bands at 14 k-points): 19 s on 16 vCPUs (AMD EPYC).", "r²SCAN+rVV10+SOC single point with density of states (12 atoms, 70 k-points, 560-point k-mesh for the density of states): 7.5 min on 16 vCPUs (AMD EPYC).", "Together these used 2.5 vCPU-hours."]}}